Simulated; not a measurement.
{"formula": "K3LiNiO4", "space_group": "C2/c", "property": "magnetic ordering temperature, exchange couplings and magnons", "method": {"name": "r²SCAN+U (U = 2.4 eV on Ni) fit to collinear orders' energies, with a classical Monte Carlo", "program": "The DFT code and UppASD 6.0.2", "known_error": "On oxides and fluorides with a U it was mostly too low, and came within a quarter of the measured ordering temperature for 7 of 9 in our first test but only 1 of 11 in a second, where it gave 0.1 to 2 times the measured one, and it was far too high for a ferromagnetic iodide."}, "notes": ["These values belong to the calculated collinear order, which may well not be the real one, and another order would have others.", "The couplings are from the energies of collinear orders, with the relaxed crystal held. 16 runs were made, in cells of up to 36 atoms. The k-meshes have 36 to 75 points.", "The Curie–Weiss temperature is much rougher than an ordering temperature, and can have the wrong sign where couplings compete.", "A coupling's neighbours are the number of such pairs that an atom of its first site has, on average.", "With the same couplings, quantum spins S would have mean-field and Curie–Weiss temperatures (S + 1)/S times as large as these classical ones.", "With a U the couplings and magnons may still be too strong. Classical spins order too low, which can hide that in the temperature.", "The remaining notes are on the crystal's structure and ground state.", "In our tests on oxides, the gap in r²SCAN with a U missed measured ones by 0.5 eV on average, and was about as often too wide as too narrow.", "r²SCAN+U can choose the wrong magnetic order, or give one to a crystal that really has none."], "caution": "Some of these results are doubtful; see the notes after them.", "structure": {"cell": {"a": 10.466, "b": 9.425, "c": 5.717, "beta": 104.36}, "sites": [["K", "4e", 0, 0.0962, 0.25], ["K", "8f", 0.1559, 0.4105, 0.4892], ["Li", "4e", 0, 0.7735, 0.25], ["Ni", "4c", 0.25, 0.25, 0], ["O", "8f", 0.0951, 0.3191, 0.0308], ["O", "8f", 0.1627, 0.1355, 0.7591]], "relaxed_in": "r²SCAN+U (U = 2.4 eV on Ni)", "starting_structure": "a calculated one from the Open Quantum Materials Database"}, "values": {"curie_temperature_K": 11, "mean_field_temperature_K": 26, "curie_weiss_temperature_K": 26, "model_keeps_the_order": true, "magnon_bandwidth_meV": 13, "spin_wave_stiffness_meV_Å2": 13, "exchange_stiffness_pJ_per_m": 0.08, "mean_spins_with_what_they_induce_μB": {"Ni": 2.0}, "chief_couplings": [{"pair": "Ni–Ni", "distance_Å": 5.3, "neighbours": 2, "J_meV": 3.08}, {"pair": "Ni–Ni", "distance_Å": 5.51, "neighbours": 4, "J_meV": 0.02}, {"pair": "Ni–Ni", "distance_Å": 6.56, "neighbours": 2, "J_meV": 0.15}, {"pair": "Ni–Ni", "distance_Å": 7.04, "neighbours": 2, "J_meV": 0.11}, {"pair": "Ni–Ni", "distance_Å": 8.21, "neighbours": 2, "J_meV": 0.03}]}, "ground_state": {"method": "r²SCAN+U", "program": "dft", "energy_above_hull_meV_per_atom": 57, "magnetic_order": "ferromagnetic", "kind_of_order_is_decided_in_this_method": false}, "notes_on_the_results": {"notes": ["They are fitted to E = −Σ J e·e over pairs of unit vectors, so a positive J favours parallel spins. There are 7 couplings, out to 8.2 Å, which take in those of longer bonds. Of the couplings, 2 are too small to tell from none, and taken as none. The fit has no separate term for one bond within that reach, at 8.21 Å, so its coupling is either missing or taken in by others. The fit misses the energies by 0.02 meV per spin, where those energies span 6.7 meV per spin.", "All of one atom's couplings add up to: Ni +6.81 meV.", "In the model this order is stable against every small turn, so no spiral, canting or other order lies lower.", "The magnons are from linear spin-wave theory without anisotropy. Their stiffness is the geometric mean of three principal values that run from 4.0 to 92 meV Å².", "The remaining notes are on the crystal's structure and ground state.", "The magnetic order is undecided, since the lowest states are too close to rank with confidence.", "The gap depends on the order: in r²SCAN+U and on the same k-points, another state, with opposed spins and no net moment, has a gap that is 0.14 eV wider."]}, "run_times": {"this_property": ["r²SCAN+U single point, 16 runs (spin-polarised): from 10 s (36 atoms, 45 k-points) to 54 s (36 atoms, 40 k-points) on 16 vCPUs, summing to 6.3 min.", "UppASD, classical Heisenberg Monte Carlo temperature scan with the model's ground state and spin waves (2 spins and 12 couplings per cell, supercells of some thousands of spins): 21 s on 16 vCPUs (AMD EPYC).", "Together these used 1.8 vCPU-hours."]}}